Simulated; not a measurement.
{"property": "capture of carriers at a defect's level", "host": "α-Al₂O₃", "formula": "Al2O3", "space_group": "R-3c", "defect": "F on a site of O next to a vacancy of O", "symbol": "F_O–v_O", "level": "(0/-1)", "series": ["Capture at the levels of F_O–v_O in α-Al₂O₃", "Capture at the (0/-1) level of F_O in α-Al₂O₃, alone and with a neighbouring defect", "Capture at the (0/-1) level of v_O in α-Al₂O₃, alone and with a neighbouring defect"], "method": "Every value is calculated by DFT, and not measured, in our plane-wave PAW DFT code. Each is under its method's name: the screened hybrid HSE06; DD-r²SCAN, which is r²SCAN with a share of 1/ε∞ = 0.322 of unscreened exact exchange; the middle-range hybrid HISS; or plain r²SCAN, whose gap is too narrow. The cell has 190 sites, on r²SCAN's lattice, with one mean-value k-point and smooth cutoffs centred on 510 eV (HSE06 and HISS) and 570 eV (DD-r²SCAN and r²SCAN). Each charge's start came from a search of many sites, shapes and spins in r²SCAN and HSE06, on an earlier build. HSE06 relaxed those starts. To find two states that a downhill path joins, one charge's structure is then given the other charge and relaxed. Each method relaxed both states at those spins, and followed each along the line through the minima, with closed shells kept unpolarised. Lower electronic states were searched for at both minima's structures, and not at the other points. The points take a looser SCF tolerance than the default, which moved a test's energy by under 0.2 meV. Where the carrier leaves its orbital on the defect, the difference of the two curves is extended as a straight line. Levels have Kumagai and Oba's correction (Phys. Rev. B 89, 195205), and count from that method's own band edges. The ions beyond the cell are added, as a second vibration that a point charge displaces, to the relaxation energies, Huang–Rhys factors, light, barriers and cross-sections. Cross-sections follow Alkauskas, Yan and Van de Walle (Phys. Rev. B 90, 075202), on each method's anharmonic curves. All take HSE06's electron–phonon coupling with the bands within 26 meV of the edge, uncorrected for the cell's charge, and a point charge's Sommerfeld factor at HSE06's harmonic mean mass. That analysis is by our own code. There is no spin–orbit coupling, dispersion term, vibrational entropy or narrowing of the gap by vibrations.", "lab_check": {"result": "This kind missed most of the marks that were set before it was compared with measurements. Only its levels passed. The figures are HSE06's, mostly for Si, Ge and GaN, and no gate oxide or silicon nitride was checked.", "levels": "Passed in HSE06 and DD-r²SCAN, and missed in the other two. 55 of 57 were found, and missed by 0.13 eV on average (10% of the gap), and by up to 0.67. DD-r²SCAN's missed by 0.13, HISS's by 0.18 and r²SCAN's by 0.28. Differences within a host missed by 0.14 eV, which is 90% of their mean size, though those over 0.2 eV had the right sign in 93% of pairs. The only three in oxides (Ga₂O₃ and ZnO) were all about 0.4 eV too shallow (34 to 71% of their depth). HSE06's gaps of GaN and AlN are 8% too narrow, and the other hybrids' 5 to 16% too wide. Oxides' gaps may be further off.", "relaxation_energies": "Missed. 20 were too large by 0.17 eV on average (53% of the measured mean), as an offset and not a factor, and the other hybrids' were larger still. In GaN about 0.07 eV of that comes from how the measured ones are defined. Changes within a host were good to 28%, and those over 0.1 eV had the right sign in 96% of pairs. Ten phonon energies were 37% too low, largely as they leave out the ions beyond the cell.", "light": "Missed. All 16 energies were too low, by 0.45 eV on average (17%; DD-r²SCAN's missed by 12% and HISS's by 11%) and by up to 1.3 in ZnO, though changes over 0.2 eV within a host all had the right sign. Ten widths in GaN were within 11% on average, but their order was unreliable.", "cross_sections": "Missed badly. 30 of 44 got a value. The 16 that release under three times their relaxation energy were off by a median factor of 10, and by up to 10⁵. The other 14 were off by a median factor of about 6,000, and by up to 10¹⁰ or more, nearly all too low, as were all 7 at attractive centres.", "barriers": "Missed. The cross-sections' own had a value for only 11, which missed by 0.02 eV on average, or as much as their size. Of the 16 classical barriers on the curves, 8 were under 0.1 eV, and the rest were 0.12 to 2.3 eV. So a high barrier or a small cross-section here doesn't show that the real capture is slow."}, "known_error": "A random sample, of 69 levels of 25 defects, was repeated in HSE06 in a cell about twice as large, at one k-point. In gaps over 2 eV the levels moved by 0.3% of the gap on average, the relaxation energies by 1.5% of their mean and the barriers by 5% of theirs. In narrower gaps those were 1.3%, 7% and 27%, the last mostly in a few cases. Cross-sections typically moved under twofold, but at worst by over 10⁵ (in Ge). By the later, fuller set of those repeats, about one in nine distances between the minima, and one in seven Huang–Rhys factors, moved by 10% or more. Searching 26 crossings in all coordinates changed their barriers by about 20% of their mean, and lowered 5 by over 0.1 eV. In a small cell, VASP's HSE06 repeated 172 sums of the two relaxation energies to 0.3% of their mean in the wider gaps, and to 0.5% in the narrower. In one more it ended in another electronic state, and was 55% higher. A barrier that rests on an extended curve is rough. Searching 61 defects again, with three times the random moves, found a lower state at 7 of their 183 stable charges (4%).", "definitions": "Q is the mass-weighted distance along the straight line from the higher charge's minimum (x = 0) to the lower's (x = 1). A charge's relaxation energy is its energy at the other's structure above its own minimum. Its phonon energy is from the cell's curvature along Q about that minimum, and its Huang–Rhys factor counts the phonons in its relaxation. A barrier on the curves is the least classical energy at which the two states meet, with the carrier at its band's edge. Tunnelling or a crossing off the line can make a real activation energy far lower, and a repulsive centre's field adds to it. Marcus's is (released − λ)²/4λ, for the mean relaxation energy λ, where the two are within twofold. A capture is inverted if it releases more than the final charge's relaxation energy. Light's energies are vertical ones, between the level and that band's edge. They're given where they lie in the gap and both charges keep the carrier on the defect, and don't show that it glows. A width is at half height, for a Gaussian. It takes one vibration along the line for all those in the cell, and so is narrower than they would give wherever soft and stiff ones both take part. A cross-section is for direct capture by many phonons alone, into one final structure, and is the coefficient over √(3kT/m), with the density-of-states mass. It leaves out capture through excited or hydrogen-like states, other vibrations, Auger capture and light, so a real one can be far larger. The carrier is taken to be in its band, though many oxides trap holes by themselves. A host's atom between the sites, with an empty site beside it, has sometimes just swung aside by about 1 Å, with its bonds whole. A small v is a vacancy.", "band_gap_eV": {"HSE06": 8.11, "DD-r²SCAN": 10.15, "HISS": 9.45, "r²SCAN": 7.15}, "level_above_valence_band_eV": {"HSE06": 7.05, "DD-r²SCAN": 8.34, "HISS": 7.86, "r²SCAN": 6.39}, "distance_between_the_minima_u½Å": {"HSE06": 1.51, "DD-r²SCAN": 1.58, "HISS": 1.55, "r²SCAN": 1.5}, "longest_move_of_an_atom_Å": {"HSE06": 0.16, "DD-r²SCAN": 0.17, "HISS": 0.17, "r²SCAN": 0.16}, "part_of_each_relaxation_energy_from_ions_beyond_the_cell_eV": 0.39, "states": [{"charge": 0, "net_spin_μB": 1, "structure_in_HSE06": "One F lies 0.34 Å from a 4-fold site of O, with 3 Al at 1.78 to 2.06 Å. A 4-fold site of O is empty, 2.94 Å from the F. Of the host's other atoms, these have drawn apart: O–Al from 1.97 to 2.64 Å.", "relaxation_energy_eV": {"HSE06": 1.34, "DD-r²SCAN": 1.41, "HISS": 1.42, "r²SCAN": 1.32}, "phonon_energy_meV": {"HSE06": 58, "DD-r²SCAN": 58, "HISS": 60, "r²SCAN": 58}, "Huang_Rhys_factor": {"HSE06": 20.0, "DD-r²SCAN": 21.0, "HISS": 21.0, "r²SCAN": 20.0}}, {"charge": -1, "net_spin_μB": 0, "structure_in_HSE06": "One F lies 0.47 Å from a 4-fold site of O, with 3 Al at 1.72 to 2.16 Å. A 4-fold site of O is empty, 3.08 Å from the F. Of the host's other atoms, these have drawn together: Al–Al from 3.50 to 2.86 Å and Al–Al from 3.22 to 2.60 Å. Of the host's other atoms, these have drawn apart: O–Al from 1.97 to 2.81 Å.", "relaxation_energy_eV": {"HSE06": 1.31, "DD-r²SCAN": 1.4, "HISS": 1.41, "r²SCAN": 1.28}, "phonon_energy_meV": {"HSE06": 59, "DD-r²SCAN": 59, "HISS": 60, "r²SCAN": 59}, "Huang_Rhys_factor": {"HSE06": 19.0, "DD-r²SCAN": 21.0, "HISS": 20.0, "r²SCAN": 19.0}}], "electron_capture": {"reaction": "F_O–v_O(0) + e⁻ → F_O–v_O(-1)", "centre": "neutral", "energy_released_eV": {"HSE06": 1.07, "DD-r²SCAN": 1.81, "HISS": 1.59, "r²SCAN": 0.76}, "barrier_on_the_curves_eV": {"HSE06": 0.01, "DD-r²SCAN": 0.03, "HISS": 0.01, "r²SCAN": 0.06}, "Marcus's_barrier_eV": {"HSE06": 0.01, "DD-r²SCAN": 0.03, "HISS": 0.01, "r²SCAN": 0.06}, "emitted_light_eV": {"DD-r²SCAN": 0.41, "HISS": 0.18}, "absorbed_light_that_frees_the_carrier_eV": {"HSE06": 2.4, "DD-r²SCAN": 3.22, "HISS": 3.01, "r²SCAN": 2.08}, "direct_multiphonon_cross_section_at_300_K_cm²": {"HSE06": 1.3e-15, "DD-r²SCAN": 1.1e-15, "HISS": 1.7e-15, "r²SCAN": 3.4e-16}, "its_range_among_the_hybrids_in_decades": 0.2, "in_HSE06": {"coupling_eV_per_u½Å": 0.028, "coupling_taken_at": "F_O–v_O(-1)", "Sommerfeld_factor_at_300_K": 1.0, "coefficient_at_300_K_cm³_per_s": 2.4e-08, "cross_section_cm²": {"150 K": 1.9e-15, "450 K": 9.7e-16}, "its_activation_energy_near_300_K_eV": -0.02}}, "hole_capture": {"reaction": "F_O–v_O(-1) + h⁺ → F_O–v_O(0)", "centre": "attractive", "energy_released_eV": {"HSE06": 7.05, "DD-r²SCAN": 8.34, "HISS": 7.86, "r²SCAN": 6.39}, "barrier_on_the_curves_eV": {"HSE06": "over 2.5", "DD-r²SCAN": "over 2.5", "HISS": "over 2.5", "r²SCAN": "over 2.5"}, "Marcus's_barrier_eV": {"HSE06": "over 2.5", "DD-r²SCAN": "over 2.5", "HISS": "over 2.5", "r²SCAN": "over 2.5"}, "emitted_light_eV": {"HSE06": 5.71, "DD-r²SCAN": 6.93, "HISS": 6.44, "r²SCAN": 5.07}, "its_width_at_0_K_eV": {"HSE06": 0.73, "DD-r²SCAN": 0.75, "HISS": 0.75, "r²SCAN": 0.73}, "absorbed_light_that_frees_the_carrier_eV": {"DD-r²SCAN": 9.74, "HISS": 9.27}, "doubts_on_the_cross_section": "In HSE06 the capture releases over three times its relaxation energy, where one vibration gives far too little, and other routes usually take over. The coupling along the line is very weak, as it is where symmetry forbids it, so other vibrations, or a band just past the edge, may carry the capture. An attractive centre often captures much faster through its hydrogen-like states.", "direct_multiphonon_cross_section_at_300_K_cm²": {"HSE06": "under 1e-24", "DD-r²SCAN": "under 1e-24", "HISS": "under 1e-24", "r²SCAN": "under 1e-24"}, "in_HSE06": {"coupling_eV_per_u½Å": 0.0017, "coupling_taken_at": "F_O–v_O(0)", "Sommerfeld_factor_at_300_K": 15.0}}, "agreement_between_methods": {"the_level_lies": {"in the gap's upper half": "HSE06, DD-r²SCAN, HISS and r²SCAN"}, "the_lower_barrier_on_the_curves_is": {"the electron's": "HSE06, DD-r²SCAN, HISS and r²SCAN"}, "the_electron's_capture_is": {"not inverted": "HSE06 and r²SCAN", "inverted": "DD-r²SCAN and HISS"}, "the_hole's_capture_is": {"inverted": "HSE06, DD-r²SCAN, HISS and r²SCAN"}, "range_of_λ_among_the_hybrids_as_percent_of_its_mean": 7}, "atoms_in_HSE06": {"orbital_that_takes_the_carrier": "By Löwdin's projections at x = 0.5 and one k-point, which can make like atoms differ, it has 28% on Al1 (mostly p), 25% on Al4 (mostly s) and 17% on Al3 (mostly p), and 1% on the half of the atoms that is furthest from the defect.", "bonds_and_near_distances_that_change_most_Å_from_0_to_-1": ["Al6–Al1 3.037 → 2.861", "Al4–Al1 2.620 → 2.465", "Al3–Al1 2.710 → 2.596", "O1–Al4 1.973 → 2.085", "O3–Al1 1.939 → 2.048", "Al5–F1 1.972 → 1.864", "Al4–F1 2.063 → 2.164", "O4–Al1 1.870 → 1.966", "O2–Al1 2.053 → 2.114"], "shortest_distances_between_a_vacancy's_neighbours_Å": ["Al–Al 2.62 → 2.47 (2.79 in the perfect crystal)", "Al–Al 2.65 → 2.65 (2.65 in the perfect crystal)", "Al–Al 2.71 → 2.60 (3.22 in the perfect crystal)", "Al–Al 2.78 → 2.72 (2.79 in the perfect crystal)", "Al–Al 3.04 → 2.86 (3.50 in the perfect crystal)", "Al–Al 3.52 → 3.53 (3.50 in the perfect crystal)"], "columns": "atom | place at x = 0, in Å from the defect's middle | move to x = 1, in Å | moments at x = 0 and 1, in μB", "nearest_atoms": ["F1 | -0.35 -0.74 1.22 | 0.04 -0.08 0.13 | 0.08 0.00", "Al1 | 1.12 -0.24 -0.78 | -0.11 0.12 -0.03 | 0.24 0.00", "Al2 | -1.20 -2.14 1.92 | -0.01 -0.03 0.02 | 0.01 0.00", "Al3 | 1.28 2.12 -2.11 | 0.00 -0.02 -0.01 | 0.15 0.00", "Al4 | -1.15 0.77 0.06 | 0.03 -0.03 0.03 | 0.20 0.00", "Al5 | 1.32 -0.68 2.27 | -0.01 -0.01 -0.01 | 0.01 0.00", "Al6 | -1.10 0.77 -2.59 | 0.04 0.01 0.03 | 0.02 0.00", "O1 | -1.88 -0.52 -1.24 | -0.08 -0.02 -0.08 | 0.04 0.00", "O2 | 1.94 0.62 0.90 | 0.03 0.02 0.02 | 0.02 0.00", "O3 | 0.54 -2.03 -1.22 | -0.01 -0.03 -0.03 | 0.01 0.00", "O4 | 2.91 -0.48 -1.26 | -0.02 0.01 0.00 | 0.01 0.00"]}, "curves_in_HSE06": {"columns": "x | Q in u½Å | the cell's energy in eV above its own minimum, of F_O–v_O(0) | of F_O–v_O(-1). Brackets mark a point that the curve leaves out, as one charge's electrons are changing their state there or before it, and a dash one that wasn't obtained.", "points": ["-1.72 | -2.60 | 2.198 | –", "-1.24 | -1.87 | 1.387 | –", "-0.81 | -1.22 | 0.596 | (2.489)", "-0.39 | -0.58 | 0.139 | 1.673", "0.00 | 0.00 | 0.000 | 0.912", "0.25 | 0.38 | 0.059 | 0.521", "0.50 | 0.76 | 0.235 | 0.234", "0.75 | 1.13 | 0.529 | 0.059", "1.00 | 1.51 | 0.941 | 0.000", "1.38 | 2.09 | 1.801 | 0.144", "1.78 | 2.69 | 2.993 | 0.603", "2.19 | 3.31 | 4.515 | 1.403", "2.62 | 3.96 | 6.434 | 2.601"]}, "host_crystal": {"primitive_cell_Å": ["-4.7596 0.0000 0.0000", "2.3798 -4.1219 0.0000", "-2.3798 1.3740 4.3321"], "supercell_matrix": [[-2, -3, -1], [0, 2, -1], [3, 0, -1]], "nearest_image_Å": 12.7, "means_over_directions_in_r²SCAN": {"optical_permittivity": 3.1, "static_permittivity": 10.1, "mean_longitudinal_optical_phonon_meV": 108}, "masses_of_one_band_and_valley_in_HSE06": {"electron": {"density_of_states": 0.38, "harmonic_mean": 0.38}, "hole": {"density_of_states": 2.1, "harmonic_mean": 0.9}}}, "run_times": ["HSE06 relaxation and search for lower electronic states in our DFT code, 3 runs (189 atoms): 18 to 27 s each on one H100.", "HSE06 in our DFT code: both charges' relaxations, the points of both curves, and the searches for lower electronic states (189 atoms): 163 s on one H100.", "HSE06 relaxation of the perfect supercell, and band edges in the primitive cell, in our DFT code (190 atoms): 22 s on one H200.", "HSE06 electron–phonon couplings with the band edges in our DFT code (189 atoms): 102 s on one H100.", "DD-r²SCAN in our DFT code: both charges' relaxations, the points of both curves, and the searches for lower electronic states (189 atoms): 288 s on one H100.", "DD-r²SCAN relaxation of the perfect supercell, and band edges in the primitive cell, in our DFT code (190 atoms): 15 s on one H100.", "HISS in our DFT code: both charges' relaxations, the points of both curves, and the searches for lower electronic states (189 atoms): 188 s on one H100.", "HISS relaxation of the perfect supercell, and band edges in the primitive cell, in our DFT code (190 atoms): 28 s on one H200.", "r²SCAN in our DFT code: both charges' relaxations, the points of both curves, and the searches for lower electronic states (189 atoms): 979 s on 32 vCPUs (AMD EPYC 9755).", "r²SCAN relaxation of the perfect supercell, and band edges in the primitive cell, in our DFT code (190 atoms): 20 s on 32 vCPUs (Intel Xeon)."]}